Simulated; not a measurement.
{"step": "NHNH* → NHN* + H*", "face": "Mo(111)", "about": "Part of a network of reactions for the thermal atomic layer deposition of Mo on itself. The slab was cut from the crystal at rev-vdW-DF2's lattice (a = 3.149 Å), and is 9.7 Å thick, with its lowest 50% of atoms held. In rev-vdW-DF2 its surface energy is 8% above that of the lowest face that was tried, (110). In rev-vdW-DF2's tests of this slab with Cl, CO and an adatom, a finer k-mesh than the energies' moved an energy of adsorption by up to 0.03 eV (1.5%), a wider cell (where the site was the same) by 0.010 eV (0.6%), and more held layers by 0.06 eV (3.7%), where the percentages are of those energies' mean size.", "method": "Plane-wave PAW DFT in our DFT code. rev-vdW-DF2 made the structures and vibrations, from starts that learned potentials proposed, and r²SCAN+rVV10, optB88-vdW and RPBE are single points on those structures. optB88-vdW is close kin to rev-vdW-DF2, so their agreement shows little, and RPBE has no dispersion, so it binds large fragments too weakly. A star marks what is adsorbed. Each fragment is alone in its cell on a clean face, where a film that grows is crowded and rough. Energies are electronic, with no zero-point energy unless they say so. The slab is Mo84, with its lowest 42 atoms held, in a cell of 1.20 nm² by 25 Å, with a dipole correction. Its k-mesh is 2×2 shifted for structures and 3×3 shifted for energies, which are extrapolated from a Gaussian smearing of 0.2 eV. Each energy had a search for lower electronic states. rev-vdW-DF2's also tested for a magnet, and the other methods have spin only where it found one. Wavenumbers are with the slab held still, so by the reduced mass the stretch of a bond to one of its atoms is too low, by up to about half where that atom is much the lighter. Reactants and products are each at their lowest found, and apart, from runs that aren't among those timed here. Free molecules and solids were relaxed in rev-vdW-DF2 too, in cells and meshes of their own, and each method has one cutoff for them and the slab. Atoms count as bonded within 1.22 times the sum of their covalent radii plus 0.1 Å, and hollows of different stacking aren't told apart.", "search": "The learned potential PET-MAD began 18 scans and 40 guesses with the bonds half made, and refined the lowest, which it also tried at 24 other places. Another learned potential climbed from 32 copies of the lowest tops. DFT tried 4 of the lowest paths, and a lower one may exist. Moves between sites and conformers are taken to be faster than the step. One calculator jumped between all these structures, which is the likely cause of any warning on its trajectory's energy.", "known_errors": ["Against 15 barriers of small molecules on Ru, Rh, Ir and NiAl, derived from measurements (three are those of functionals that match molecular beams, one of them RPBE), the mean absolute error was 0.41 eV (46% of the mean size) in rev-vdW-DF2, 0.50 (55%) in r²SCAN+rVV10, 0.35 (39%) in optB88-vdW and 0.16 (18%) in RPBE. On average rev-vdW-DF2 put the 7 from the gas 0.56 eV (77%) too low, the 5 splittings on the surface 0.29 eV (31%) too low and the 3 recombinations 0.28 eV (22%) too high. In rev-vdW-DF2, 29 differences between them of over 0.2 eV (0.87 on average) were 58% off, and 86% had the right sign. So rev-vdW-DF2 missed our pass mark (0.2 eV and 25%, with differences under 50% off and 85% right in sign). RPBE met it. Trends between faces are barely tested. No measured case had a halogen, a precursor or a large ligand, or was on Mo or a silicide.", "A random 162 steps were searched again on PET-MAD alone, about three times as hard and from another seed. In rev-vdW-DF2 its top was over 0.1 eV lower (about 14% of a typical barrier) in 24, and that much higher in 11. Only 10 of the lower ones were converged saddles that lead to the products, and those were at most 0.5 eV lower.", "As a test of the program alone, VASP made r²SCAN+rVV10 single points on the same structures for 1099 steps of smaller fragments without spin. Its barriers differed from our DFT code's by a mean 0.004 eV (0.6% of their mean size), and by at most 0.03."], "outcome": "The top is a saddle that was converged on DFT's forces, with a negative curvature along its mode. DFT relaxations from its two sides gave the structures before and after it. Those could stop at 0.05 eV/Å, so either may be a shelf and no true minimum.", "top_above_the_reactants_eV": {"rev-vdW-DF2": 0.65, "r²SCAN+rVV10": 0.7, "optB88-vdW": 0.76, "RPBE": 0.87, "range": "0.22 eV, 30% of their mean size (0.11 eV without RPBE)"}, "top_above_the_free_molecule_eV": {"rev-vdW-DF2": -2.38, "r²SCAN+rVV10": -2.59, "optB88-vdW": -2.24, "RPBE": -1.35, "range": "1.24 eV, 58% of their mean size (0.35 eV without RPBE)", "signs": "agree"}, "reaction_energy_eV": {"rev-vdW-DF2": -0.48, "r²SCAN+rVV10": -0.52, "optB88-vdW": -0.44, "RPBE": -0.21, "range": "0.31 eV, 75% of their mean size (0.08 eV without RPBE)", "signs": "agree"}, "rates": {"about": "By transition-state theory, at kT/h over the highest in free energy of the top and the two sides, with no tunnelling, diffusion or count of equivalent paths. Where two fragments meet, a constant is per site, and is to be multiplied by both coverages. The adsorbate's atoms vibrate harmonically on a rigid slab, with imaginary modes and those under 50 cm⁻¹ raised to that, which understates the entropy of what is loosely bound.", "°C": [200, 300, 400], "forward": {"rev-vdW-DF2_zero_point_change_to_the_top_eV": -0.2, "rev-vdW-DF2_prefactor_over_the_top_at_300_°C_per_s": "5.7e+12", "log10_rate_constant_per_s": {"rev-vdW-DF2": [7.9, 8.8, 9.4], "r²SCAN+rVV10": [7.3, 8.3, 9.1], "optB88-vdW": [6.7, 7.8, 8.6], "RPBE": [5.5, 6.8, 7.8], "range": [2.4, 2.0, 1.6], "range_without_RPBE": [1.2, 1.0, 0.8]}}, "backward": {"rev-vdW-DF2_zero_point_change_to_the_top_eV": -0.02, "rev-vdW-DF2_prefactor_over_the_top_at_300_°C_per_s": "5.7e+12", "log10_rate_constant_per_s": {"rev-vdW-DF2": [0.9, 3.0, 4.5], "r²SCAN+rVV10": [-0.1, 2.2, 3.8], "optB88-vdW": [0.2, 2.4, 4.0], "RPBE": [1.4, 3.4, 4.8], "range": [1.5, 1.2, 1.0], "range_without_RPBE": [1.0, 0.8, 0.7]}}, "from_the_gas": {"about": "Of an ideal gas that is trapped at every collision, and then either leaves or takes this step, on 15 sites a nm².", "collisions_per_site_and_s_at_10_Pa": [15000.0, 13000.0, 12000.0], "log10_chance_per_collision": {"rev-vdW-DF2": [0.0, 0.0, 0.0], "r²SCAN+rVV10": [0.0, 0.0, 0.0], "optB88-vdW": [0.0, 0.0, 0.0], "RPBE": [0.0, 0.0, 0.0], "range": [0.0, 0.0, 0.0], "range_without_RPBE": [0.0, 0.0, 0.0]}}}, "in_rev-vdW-DF2": {"apart": {"NHNH*": "N to 2 Mo (×2)", "H*": "H to 2 Mo", "NHN*": "N to 4 Mo; N to 3 Mo"}, "along_the_path": {"before": {"eV_against_the_top_on_the_structures_mesh": -0.48, "parting_N3–H4_Å": 1.04, "bonded": "N to 2 Mo (×2)"}, "top": {"eV_against_the_top_on_the_structures_mesh": 0.0, "parting_N3–H4_Å": 1.35, "bonded": "N to 2 Mo; N to 3 Mo; H to 1 Mo"}, "after": {"eV_against_the_top_on_the_structures_mesh": -1.12, "parting_N3–H4_Å": 3.02, "bonded": "N to 2 Mo; N to 3 Mo; H to 2 Mo"}}, "at_the_top": {"bonds_to_the_slab_Å": {"N1–Mo(s)": [2.12, 2.21], "N3–Mo(s)": [2.06, 2.24, 2.27], "H4–Mo(s)": [1.96]}, "own_bonds_Å": {"N1–H2": 1.03, "N1–N3": 1.4, "N3–H4": 1.35}, "bader_charge_e": -1.21, "bader_charges_e": {"N1": -0.79, "H2": 0.37, "N3": -0.81, "H4": 0.02}, "work_function_eV": {"clean": 4.27, "with_it": 4.04}, "d_band_centre_of_the_bonded_atoms_when_clean_eV": -0.17, "largest_move_of_a_slab_atom_Å": 0.17, "wavenumbers_cm-1": "1229i 207 310 368 403 471 572 618 960 1210 1251 3327", "structure_Å": "N1 0.00 0.00 1.24; H2 -0.10 -0.43 2.17; N3 -1.25 0.34 0.70; H4 -1.40 1.67 0.56; Mo(s) -0.25 -1.18 -0.61; Mo(s) 1.50 0.89 0.04; Mo(s) -1.07 1.34 -1.34; Mo(s) -2.97 -0.60 0.05"}}, "notes": ["No barrier was sought between the gas and its adsorbed state."], "run_times": ["a search for a fragment's poses with the learned potential PET-MAD (88 atoms): 189 s on 16 vCPUs (Intel Xeon).", "a search for a step's saddles with the learned potential PET-MAD (88 atoms): 717 s on 16 vCPUs (Intel Xeon).", "rev-vdW-DF2 search for a saddle and its ends in our DFT code, with the learned potential PET-MAD choosing the steps, 2 runs (88 atoms): 667 to 1,128 s each on 16 vCPUs (AMD EPYC, Intel Xeon).", "rev-vdW-DF2 relaxation of a slab in our DFT code (84 atoms): 71 s on 16 vCPUs (Intel Xeon).", "rev-vdW-DF2 single point on a slab in our DFT code, with a search for lower electronic states, 3 runs (84 to 88 atoms): 55 to 957 s each on 16 vCPUs (AMD EPYC, Intel Xeon).", "r²SCAN+rVV10 single point on a slab in our DFT code, with a search for lower electronic states, 2 runs (84 to 88 atoms): 183 to 305 s each on 16 vCPUs (AMD EPYC).", "optB88-vdW single point on a slab in our DFT code, with a search for lower electronic states, 2 runs (84 to 88 atoms): 81 to 141 s each on 16 vCPUs (Intel Xeon).", "RPBE single point on a slab in our DFT code, with a search for lower electronic states, 2 runs (84 to 88 atoms): 137 to 168 s each on 16 vCPUs (Intel Xeon).", "searches for saddles and their ends with a learned potential, and not DFT (88 atoms): 13 s on one shared H100.", "rev-vdW-DF2 force constants of an adsorbate by finite differences in our DFT code (88 atoms): 1,835 s on 16 vCPUs (Intel Xeon)."]}